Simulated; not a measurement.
{"formula": "HfPtSn", "space_group": "F-43m", "property": "large polarons", "method": {"name": "r²SCAN, by Fröhlich's model and Feynman's solution of it, from the band masses, the Born charges and the vibrations at Γ", "program": "dft", "known_error": "In our tests on six simple semiconductors and halides, the electrons' coupling lay within 20% of the value that follows from measurements in five (listed by Devreese, arXiv:cond-mat/0004497) and was half of it in CuCl (whose measured phonon we took from memory), and holes, edges of d or f bands and compounds of Pb, Bi or Po weren't tested."}, "notes": ["Spin–orbit coupling is left out. Where an edge is made of the levels of Hf or Pt or Sn, other than s levels, it can change that carrier's mass severalfold, and the other values change with the mass.", "Masses are in electron masses, at the polar phonons' energy from each band edge, and α is the Fröhlich coupling. The model leaves out short-range forces, which can trap a carrier whatever its α.", "The remaining notes are on the crystal's structure and ground state.", "In an intermetallic compound, boride, carbide or silicide of a transition metal, the gap in r²SCAN can be too wide as well as too narrow.", "With spin–orbit coupling a gap in r²SCAN is usually too narrow, so it needn't be nearer the real one than the gap without."], "caution": "Some of these results are doubtful; see the notes after them.", "structure": {"cell": {"a": 6.344}, "sites": [["Hf", "4a", 0, 0, 0], ["Pt", "4c", 0.25, 0.25, 0.25], ["Sn", "4b", 0.5, 0.5, 0.5]], "relaxed_in": "r²SCAN", "starting_structure": "a calculated one from the Open Quantum Materials Database"}, "values": {"electron_frohlich_coupling": 0.317, "electron_polaron_binding_meV": 7.2, "electron_polaron_mass_m_e": 0.81, "hole_frohlich_coupling": 0.317, "hole_polaron_binding_meV": 7.3, "hole_polaron_mass_m_e": 0.67, "mean_longitudinal_polar_phonon_meV": 23}, "ground_state": {"method": "r²SCAN", "program": "dft", "energy_above_hull_meV_per_atom": 0, "magnetic_order": "none"}, "notes_on_the_results": {"notes": ["ε∞ is 14.71 and ε₀ is 18.7, and 1/ε∞ − 1/ε₀, as a mean over directions, is 0.0145. The longitudinal polar modes that screen most lie between 20 and 23 meV.", "Electrons, at X: the conductivity mass is 0.76, and α uses ⟨√m⟩² = 0.80. Summed over the polar modes, α is 0.32, and with a mean phonon of 23 meV the length √(ħ/2mω) is 14.5 Å. The polaron is bound by 7.2 meV, and its mass is 0.81.", "Holes, at Γ: the conductivity mass is 0.64, and α uses ⟨√m⟩² = 0.80, over 3 bands. Summed over the polar modes, α is 0.32, and with a mean phonon of 23 meV the length √(ħ/2mω) is 14.5 Å. The polaron is bound by 7.3 meV, and its mass is 0.67. By direction and band, the masses run from about 0.15 to 5.5 or more, so one mass stands for them only roughly.", "Each band within 0.12 eV of an edge is calculated out to 0.4 Å⁻¹ from it, and interpolated smoothly between the calculated directions. The conductivity mass is from the carriers' mean squared speed in those bands, by Boltzmann's weights. Their kT is set to two fifths of the phonons' energy, so that a parabolic band's current would be carried at that energy.", "For the coupling and the range of masses, a band is taken as a parabola in each direction, which understates α and the polaron's mass where it flattens further out. Where it doesn't reach the phonons' energy, the parabola is fitted where it comes nearest to that, and is rough. In the coupling, a split-off band counts by its Boltzmann factor at 300 K, or is left out if it's over 0.04 eV away and flat in some direction. A polaron's mass is the conductivity mass times the factor that Feynman's whole solution gives for the ellipsoid that best fits its band.", "With so narrow a calculated gap, ε∞ and a light band's mass can be far off, and the polarons' values with them."]}, "run_times": {"this_property": ["r²SCAN DFPT Γ-point phonons, permittivity and Born charges with their ground state (3 atoms, 6×6×6 k-mesh, further k-points of its own for the field's response): 14 s on 4 vCPUs (AMD EPYC).", "r²SCAN single point with band energies, 2 runs (3 atoms, 5×5×5 k-mesh): 6 s (bands at 56 k-points) and 6 s (bands at 49 k-points) on 4 vCPUs (AMD EPYC).", "Together these used 1.7 vCPU-minutes."]}}